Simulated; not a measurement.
{"formula": "NaMo6Cl13", "space_group": "P-1", "property": "infrared spectrum", "method": {"name": "r²SCAN+U+rVV10 (U = 2.7 eV on Mo), from the harmonic vibrations at Γ and the Born charges, with the response to a field in r²SCAN+U (U = 2.7 eV on Mo)", "program": "dft", "known_error": "In our tests of r²SCAN on 200 measured infrared and Raman lines of 41 crystals, half of the frequencies were within 1.6% and nine in ten within 7%, soft ones worst, but no intensity was compared with a measurement."}, "notes": ["By symmetry, the optical modes are 60Ag, seen in Raman spectra alone; and 57Au, seen in infrared spectra alone.", "Only a few kinds of bond are examined in naming a mode's motion, so it may also stretch others.", "The lines are at their harmonic, transverse frequencies. Stability away from Γ wasn't calculated. Intensities are areas, averaged over directions and for a mole of the formula as it's written. A relative one has the largest as 100, and is null where symmetry forbids the line. Only the main shares of the kinetic energy are given.", "The remaining notes are on the crystal's structure and ground state.", "A U works against bonds between atoms of Mo or W, and favours moments in their place. There are such bonds in this crystal, whose energy above the hull may therefore be much too high, unless the competing phases have them too.", "In our tests on five chlorides and bromides, the gap in r²SCAN with a U was up to 1.5 eV too narrow."], "caution": "Some of these results are doubtful; see the notes after them.", "values": {"infrared_active_lines": 57, "strongest_line_cm-1": 328, "its_intensity_km_per_mol": 281, "total_intensity_km_per_mol": 2179, "highest_polar_longitudinal_frequency_cm-1": 382, "lines": [{"frequency_cm-1": 31, "symmetry": "Au", "relative_intensity": 0, "raman_active": false, "kinetic_energy": "Mo 57%, Cl 42%"}, {"frequency_cm-1": 34, "symmetry": "Ag", "relative_intensity": null, "raman_active": true, "kinetic_energy": "Cl 73%, Mo 25%"}, {"frequency_cm-1": 37, "symmetry": "Au", "relative_intensity": 0, "raman_active": false, "kinetic_energy": "Mo 57%, Cl 43%"}, {"frequency_cm-1": 45, "symmetry": "Ag", "relative_intensity": null, "raman_active": true, "kinetic_energy": "Cl 68%, Mo 29%"}, {"frequency_cm-1": 48, "symmetry": "Ag", "relative_intensity": null, "raman_active": true, "kinetic_energy": "Cl 69%, Mo 28%"}, {"frequency_cm-1": 53, "symmetry": "Ag", "relative_intensity": null, "raman_active": true, "kinetic_energy": "Cl 66%, Mo 31%"}, {"frequency_cm-1": 60, "symmetry": "Au", "relative_intensity": 0, "raman_active": false, "kinetic_energy": "Mo 52%, Cl 47%"}, {"frequency_cm-1": 63, "symmetry": "Ag", "relative_intensity": null, "raman_active": true, "kinetic_energy": "Cl 69%, Mo 30%"}, {"frequency_cm-1": 74, "symmetry": "Ag", "relative_intensity": null, "raman_active": true, "kinetic_energy": "Cl 61%, Mo 30%"}, {"frequency_cm-1": 86, "symmetry": "Au", "relative_intensity": 8, "raman_active": false, "kinetic_energy": "Cl 71%, Na 24%"}, {"frequency_cm-1": 87, "symmetry": "Au", "relative_intensity": 1, "raman_active": false, "kinetic_energy": "Cl 81%"}, {"frequency_cm-1": 88, "symmetry": "Au", "relative_intensity": 3, "raman_active": false, "kinetic_energy": "Cl 81%"}, {"frequency_cm-1": 92, "symmetry": "Ag", "relative_intensity": null, "raman_active": true, "kinetic_energy": "Cl 57%, Na 35%"}, {"frequency_cm-1": 95, "symmetry": "Au", "relative_intensity": 5, "raman_active": false, "kinetic_energy": "Cl 66%, Na 22%"}, {"frequency_cm-1": 95, "symmetry": "Ag", "relative_intensity": null, "raman_active": true, "kinetic_energy": "Cl 75%, Na 20%"}, {"frequency_cm-1": 100, "symmetry": "Au", "relative_intensity": 5, "raman_active": false, "kinetic_energy": "Cl 81%"}, {"frequency_cm-1": 105, "symmetry": "Au", "relative_intensity": 5, "raman_active": false, "kinetic_energy": "Cl 87%"}, {"frequency_cm-1": 106, "symmetry": "Ag", "relative_intensity": null, "raman_active": true, "kinetic_energy": "Cl 75%"}, {"frequency_cm-1": 109, "symmetry": "Ag", "relative_intensity": null, "raman_active": true, "kinetic_energy": "Cl 71%"}, {"frequency_cm-1": 114, "symmetry": "Ag", "relative_intensity": null, "raman_active": true, "kinetic_energy": "Cl 82%"}, {"frequency_cm-1": 116, "symmetry": "Au", "relative_intensity": 0, "raman_active": false, "kinetic_energy": "Cl 90%"}, {"frequency_cm-1": 117, "symmetry": "Ag", "relative_intensity": null, "raman_active": true, "kinetic_energy": "Cl 98%"}, {"frequency_cm-1": 120, "symmetry": "Au", "relative_intensity": 1, "raman_active": false, "kinetic_energy": "Cl 91%"}, {"frequency_cm-1": 121, "symmetry": "Ag", "relative_intensity": null, "raman_active": true, "kinetic_energy": "Cl 84%"}, {"frequency_cm-1": 123, "symmetry": "Au", "relative_intensity": 4, "raman_active": false, "kinetic_energy": "Cl 93%"}, {"frequency_cm-1": 133, "symmetry": "Ag", "relative_intensity": null, "raman_active": true, "kinetic_energy": "Cl 87%"}, {"frequency_cm-1": 136, "symmetry": "Ag", "relative_intensity": null, "raman_active": true, "kinetic_energy": "Cl 85%"}, {"frequency_cm-1": 152, "symmetry": "Ag", "relative_intensity": null, "raman_active": true, "kinetic_energy": "Cl 63%, Na 28%"}, {"frequency_cm-1": 152, "symmetry": "Au", "relative_intensity": 15, "raman_active": false, "kinetic_energy": "Cl 54%, Na 41%"}, {"frequency_cm-1": 163, "symmetry": "Ag", "relative_intensity": null, "raman_active": true, "kinetic_energy": "Cl 50%, Na 28%, Mo 22%"}, {"frequency_cm-1": 165, "symmetry": "Au", "relative_intensity": 3, "raman_active": false, "kinetic_energy": "Cl 86%"}, {"frequency_cm-1": 166, "symmetry": "Ag", "relative_intensity": null, "raman_active": true, "kinetic_energy": "Cl 83%"}, {"frequency_cm-1": 170, "symmetry": "Au", "relative_intensity": 4, "raman_active": false, "kinetic_energy": "Cl 71%, Na 20%"}, {"frequency_cm-1": 174, "symmetry": "Au", "relative_intensity": 5, "raman_active": false, "kinetic_energy": "Cl 79%"}, {"frequency_cm-1": 175, "symmetry": "Au", "relative_intensity": 1, "raman_active": false, "kinetic_energy": "Cl 90%"}, {"frequency_cm-1": 178, "symmetry": "Au", "relative_intensity": 0, "raman_active": false, "kinetic_energy": "Cl 87%"}, {"frequency_cm-1": 181, "symmetry": "Ag", "relative_intensity": null, "raman_active": true, "kinetic_energy": "Cl 57%, Mo 29%"}, {"frequency_cm-1": 181, "symmetry": "Au", "relative_intensity": 1, "raman_active": false, "kinetic_energy": "Cl 91%"}, {"frequency_cm-1": 184, "symmetry": "Au", "relative_intensity": 8, "raman_active": false, "kinetic_energy": "Cl 76%, Na 22%"}, {"frequency_cm-1": 185, "symmetry": "Ag", "relative_intensity": null, "raman_active": true, "kinetic_energy": "Cl 66%, Mo 29%"}, {"frequency_cm-1": 186, "symmetry": "Au", "relative_intensity": 5, "raman_active": false, "kinetic_energy": "Cl 86%"}, {"frequency_cm-1": 187, "symmetry": "Au", "relative_intensity": 0, "raman_active": false, "kinetic_energy": "Cl 96%"}, {"frequency_cm-1": 189, "symmetry": "Au", "relative_intensity": 0, "raman_active": false, "kinetic_energy": "Cl 97%"}, {"frequency_cm-1": 191, "symmetry": "Ag", "relative_intensity": null, "raman_active": true, "kinetic_energy": "Cl 78%, Na 17%"}, {"frequency_cm-1": 192, "symmetry": "Au", "relative_intensity": 4, "raman_active": false, "kinetic_energy": "Cl 83%"}, {"frequency_cm-1": 193, "symmetry": "Ag", "relative_intensity": null, "raman_active": true, "kinetic_energy": "Cl 92%"}, {"frequency_cm-1": 194, "symmetry": "Au", "relative_intensity": 7, "raman_active": false, "kinetic_energy": "Cl 78%, Na 17%"}, {"frequency_cm-1": 194, "symmetry": "Ag", "relative_intensity": null, "raman_active": true, "kinetic_energy": "Cl 94%"}, {"frequency_cm-1": 195, "symmetry": "Ag", "relative_intensity": null, "raman_active": true, "kinetic_energy": "Cl 92%"}, {"frequency_cm-1": 197, "symmetry": "Ag", "relative_intensity": null, "raman_active": true, "kinetic_energy": "Cl 90%"}, {"frequency_cm-1": 199, "symmetry": "Ag", "relative_intensity": null, "raman_active": true, "kinetic_energy": "Cl 82%"}, {"frequency_cm-1": 200, "symmetry": "Au", "relative_intensity": 2, "raman_active": false, "kinetic_energy": "Cl 74%, Na 20%"}, {"frequency_cm-1": 200, "symmetry": "Ag", "relative_intensity": null, "raman_active": true, "kinetic_energy": "Cl 86%"}, {"frequency_cm-1": 203, "symmetry": "Ag", "relative_intensity": null, "raman_active": true, "kinetic_energy": "Cl 83%"}, {"frequency_cm-1": 207, "symmetry": "Ag", "relative_intensity": null, "raman_active": true, "kinetic_energy": "Cl 76%"}, {"frequency_cm-1": 211, "symmetry": "Ag", "relative_intensity": null, "raman_active": true, "kinetic_energy": "Cl 89%"}, {"frequency_cm-1": 215, "symmetry": "Ag", "relative_intensity": null, "raman_active": true, "kinetic_energy": "Cl 68%, Mo 17%"}, {"frequency_cm-1": 215, "symmetry": "Au", "relative_intensity": 2, "raman_active": false, "kinetic_energy": "Cl 84%"}, {"frequency_cm-1": 217, "symmetry": "Au", "relative_intensity": 2, "raman_active": false, "kinetic_energy": "Cl 81%"}, {"frequency_cm-1": 217, "symmetry": "Ag", "relative_intensity": null, "raman_active": true, "kinetic_energy": "Cl 79%, Mo 18%"}, {"frequency_cm-1": 218, "symmetry": "Au", "relative_intensity": 1, "raman_active": false, "kinetic_energy": "Cl 83%, Mo 16%"}, {"frequency_cm-1": 222, "symmetry": "Au", "relative_intensity": 2, "raman_active": false, "kinetic_energy": "Cl 83%, Mo 16%"}, {"frequency_cm-1": 225, "symmetry": "Au", "relative_intensity": 2, "raman_active": false, "kinetic_energy": "Cl 82%, Mo 18%"}, {"frequency_cm-1": 228, "symmetry": "Ag", "relative_intensity": null, "raman_active": true, "kinetic_energy": "Cl 57%, Mo 43%"}, {"frequency_cm-1": 233, "symmetry": "Au", "relative_intensity": 26, "raman_active": false, "kinetic_energy": "Cl 81%, Mo 16%"}, {"frequency_cm-1": 233, "symmetry": "Au", "relative_intensity": 58, "raman_active": false, "kinetic_energy": "Cl 86%", "motion": "stretches Mo–Cl"}, {"frequency_cm-1": 244, "symmetry": "Ag", "relative_intensity": null, "raman_active": true, "kinetic_energy": "Cl 55%, Mo 45%", "motion": "stretches Mo–Cl"}, {"frequency_cm-1": 245, "symmetry": "Ag", "relative_intensity": null, "raman_active": true, "kinetic_energy": "Cl 59%, Mo 40%"}, {"frequency_cm-1": 247, "symmetry": "Ag", "relative_intensity": null, "raman_active": true, "kinetic_energy": "Cl 51%, Mo 49%"}, {"frequency_cm-1": 248, "symmetry": "Ag", "relative_intensity": null, "raman_active": true, "kinetic_energy": "Mo 51%, Cl 49%"}, {"frequency_cm-1": 250, "symmetry": "Ag", "relative_intensity": null, "raman_active": true, "kinetic_energy": "Mo 54%, Cl 46%", "motion": "stretches Mo–Cl"}, {"frequency_cm-1": 250, "symmetry": "Ag", "relative_intensity": null, "raman_active": true, "kinetic_energy": "Cl 58%, Mo 42%"}, {"frequency_cm-1": 252, "symmetry": "Ag", "relative_intensity": null, "raman_active": true, "kinetic_energy": "Cl 58%, Mo 41%"}, {"frequency_cm-1": 254, "symmetry": "Au", "relative_intensity": 28, "raman_active": false, "kinetic_energy": "Cl 80%, Mo 17%"}, {"frequency_cm-1": 255, "symmetry": "Ag", "relative_intensity": null, "raman_active": true, "kinetic_energy": "Cl 52%, Mo 45%", "motion": "stretches Mo–Cl"}, {"frequency_cm-1": 256, "symmetry": "Ag", "relative_intensity": null, "raman_active": true, "kinetic_energy": "Cl 61%, Mo 35%"}, {"frequency_cm-1": 257, "symmetry": "Ag", "relative_intensity": null, "raman_active": true, "kinetic_energy": "Cl 54%, Mo 43%"}, {"frequency_cm-1": 258, "symmetry": "Au", "relative_intensity": 30, "raman_active": false, "kinetic_energy": "Cl 78%, Mo 18%"}, {"frequency_cm-1": 259, "symmetry": "Au", "relative_intensity": 42, "raman_active": false, "kinetic_energy": "Cl 78%, Mo 22%"}, {"frequency_cm-1": 261, "symmetry": "Au", "relative_intensity": 45, "raman_active": false, "kinetic_energy": "Cl 77%, Mo 21%"}, {"frequency_cm-1": 263, "symmetry": "Ag", "relative_intensity": null, "raman_active": true, "kinetic_energy": "Mo 54%, Cl 46%", "motion": "stretches Mo–Cl"}, {"frequency_cm-1": 265, "symmetry": "Ag", "relative_intensity": null, "raman_active": true, "kinetic_energy": "Mo 57%, Cl 43%", "motion": "stretches Mo–Cl"}, {"frequency_cm-1": 272, "symmetry": "Ag", "relative_intensity": null, "raman_active": true, "kinetic_energy": "Cl 55%, Mo 45%", "motion": "stretches Mo–Cl"}, {"frequency_cm-1": 273, "symmetry": "Au", "relative_intensity": 2, "raman_active": false, "kinetic_energy": "Mo 88%", "motion": "stretches Mo–Cl"}, {"frequency_cm-1": 276, "symmetry": "Au", "relative_intensity": 2, "raman_active": false, "kinetic_energy": "Mo 87%", "motion": "stretches Mo–Cl"}, {"frequency_cm-1": 278, "symmetry": "Au", "relative_intensity": 2, "raman_active": false, "kinetic_energy": "Mo 87%", "motion": "stretches Mo–Cl"}, {"frequency_cm-1": 283, "symmetry": "Au", "relative_intensity": 1, "raman_active": false, "kinetic_energy": "Mo 83%, Cl 17%", "motion": "stretches Mo–Cl"}, {"frequency_cm-1": 286, "symmetry": "Au", "relative_intensity": 3, "raman_active": false, "kinetic_energy": "Mo 81%, Cl 19%", "motion": "stretches Mo–Cl"}, {"frequency_cm-1": 287, "symmetry": "Ag", "relative_intensity": null, "raman_active": true, "kinetic_energy": "Mo 58%, Cl 42%", "motion": "stretches Mo–Cl"}, {"frequency_cm-1": 288, "symmetry": "Au", "relative_intensity": 3, "raman_active": false, "kinetic_energy": "Mo 76%, Cl 24%", "motion": "stretches Mo–Cl"}, {"frequency_cm-1": 293, "symmetry": "Ag", "relative_intensity": null, "raman_active": true, "kinetic_energy": "Mo 59%, Cl 40%", "motion": "stretches Mo–Cl"}, {"frequency_cm-1": 306, "symmetry": "Au", "relative_intensity": 45, "raman_active": false, "kinetic_energy": "Cl 76%, Mo 24%", "motion": "stretches Mo–Cl"}, {"frequency_cm-1": 309, "symmetry": "Au", "relative_intensity": 20, "raman_active": false, "kinetic_energy": "Cl 80%, Mo 20%", "motion": "stretches Mo–Cl"}, {"frequency_cm-1": 311, "symmetry": "Au", "relative_intensity": 13, "raman_active": false, "kinetic_energy": "Cl 77%, Mo 23%", "motion": "stretches Mo–Cl"}, {"frequency_cm-1": 313, "symmetry": "Ag", "relative_intensity": null, "raman_active": true, "kinetic_energy": "Cl 83%, Mo 17%", "motion": "stretches Mo–Cl"}, {"frequency_cm-1": 317, "symmetry": "Au", "relative_intensity": 49, "raman_active": false, "kinetic_energy": "Cl 72%, Mo 28%", "motion": "stretches Mo–Cl"}, {"frequency_cm-1": 318, "symmetry": "Ag", "relative_intensity": null, "raman_active": true, "kinetic_energy": "Cl 62%, Mo 38%", "motion": "stretches Mo–Cl"}, {"frequency_cm-1": 320, "symmetry": "Ag", "relative_intensity": null, "raman_active": true, "kinetic_energy": "Cl 79%, Mo 21%", "motion": "stretches Mo–Cl"}, {"frequency_cm-1": 328, "symmetry": "Ag", "relative_intensity": null, "raman_active": true, "kinetic_energy": "Cl 57%, Mo 43%", "motion": "stretches Mo–Cl"}, {"frequency_cm-1": 328, "symmetry": "Au", "relative_intensity": 100, "raman_active": false, "kinetic_energy": "Cl 71%, Mo 29%", "motion": "stretches Mo–Cl"}, {"frequency_cm-1": 331, "symmetry": "Au", "relative_intensity": 85, "raman_active": false, "kinetic_energy": "Cl 67%, Mo 33%", "motion": "stretches Mo–Cl"}, {"frequency_cm-1": 336, "symmetry": "Au", "relative_intensity": 18, "raman_active": false, "kinetic_energy": "Cl 63%, Mo 37%", "motion": "stretches Mo–Cl"}, {"frequency_cm-1": 338, "symmetry": "Au", "relative_intensity": 83, "raman_active": false, "kinetic_energy": "Cl 64%, Mo 36%", "motion": "stretches Mo–Cl"}, {"frequency_cm-1": 351, "symmetry": "Ag", "relative_intensity": null, "raman_active": true, "kinetic_energy": "Mo 57%, Cl 43%", "motion": "stretches Mo–Cl"}, {"frequency_cm-1": 355, "symmetry": "Ag", "relative_intensity": null, "raman_active": true, "kinetic_energy": "Mo 57%, Cl 43%", "motion": "stretches Mo–Cl"}, {"frequency_cm-1": 356, "symmetry": "Au", "relative_intensity": 8, "raman_active": false, "kinetic_energy": "Mo 74%, Cl 26%", "motion": "stretches Mo–Cl"}, {"frequency_cm-1": 357, "symmetry": "Ag", "relative_intensity": null, "raman_active": true, "kinetic_energy": "Mo 56%, Cl 44%", "motion": "stretches Mo–Cl"}, {"frequency_cm-1": 359, "symmetry": "Ag", "relative_intensity": null, "raman_active": true, "kinetic_energy": "Mo 52%, Cl 48%", "motion": "stretches Mo–Cl"}, {"frequency_cm-1": 362, "symmetry": "Au", "relative_intensity": 4, "raman_active": false, "kinetic_energy": "Mo 71%, Cl 29%", "motion": "stretches Mo–Cl"}, {"frequency_cm-1": 368, "symmetry": "Au", "relative_intensity": 2, "raman_active": false, "kinetic_energy": "Mo 71%, Cl 29%", "motion": "stretches Mo–Cl"}, {"frequency_cm-1": 368, "symmetry": "Ag", "relative_intensity": null, "raman_active": true, "kinetic_energy": "Mo 52%, Cl 48%", "motion": "stretches Mo–Cl"}, {"frequency_cm-1": 373, "symmetry": "Au", "relative_intensity": 7, "raman_active": false, "kinetic_energy": "Mo 71%, Cl 29%", "motion": "stretches Mo–Cl"}, {"frequency_cm-1": 375, "symmetry": "Au", "relative_intensity": 3, "raman_active": false, "kinetic_energy": "Mo 66%, Cl 34%", "motion": "stretches Mo–Cl"}, {"frequency_cm-1": 376, "symmetry": "Ag", "relative_intensity": null, "raman_active": true, "kinetic_energy": "Cl 53%, Mo 47%", "motion": "stretches Mo–Cl"}, {"frequency_cm-1": 382, "symmetry": "Au", "relative_intensity": 0, "raman_active": false, "kinetic_energy": "Mo 59%, Cl 41%", "motion": "stretches Mo–Cl"}, {"frequency_cm-1": 386, "symmetry": "Ag", "relative_intensity": null, "raman_active": true, "kinetic_energy": "Mo 69%, Cl 31%", "motion": "stretches Mo–Cl"}, {"frequency_cm-1": 391, "symmetry": "Ag", "relative_intensity": null, "raman_active": true, "kinetic_energy": "Mo 66%, Cl 34%", "motion": "stretches Mo–Cl"}]}, "structure": {"cell": {"a": 8.853, "b": 8.976, "c": 13.871, "alpha": 96.46, "beta": 101.19, "gamma": 115.51}, "sites": [["Na", "2i", -0.007, 0.2386, 0.2761], ["Mo", "2i", 0.2935, 0.9913, 0.4361], ["Mo", "2i", 0.3081, 0.3789, 0.043], ["Mo", "2i", 0.3642, 0.5443, 0.9008], ["Mo", "2i", 0.3961, 0.7677, 0.4745], ["Mo", "2i", 0.4429, 0.0072, 0.6202], ["Mo", "2i", 0.4543, 0.3065, 0.913], ["Cl", "2i", 0.024, -0.0128, 0.3573], ["Cl", "2i", 0.0517, 0.2119, 0.0955], ["Cl", "2i", 0.1428, 0.2416, 0.8664], ["Cl", "2i", 0.1465, 0.7722, 0.5296], ["Cl", "2i", 0.1817, 0.5816, 0.7611], ["Cl", "2i", 0.2311, 0.616, 0.0306], ["Cl", "2i", 0.2614, 0.4626, 0.4348], ["Cl", "2i", 0.2561, 0.7631, 0.2978], ["Cl", "2i", 0.3444, 0.2158, 0.5759], ["Cl", "2i", 0.3765, 0.0316, 0.7916], ["Cl", "2i", 0.4036, 0.1542, 0.0525], ["Cl", "2i", 0.4576, 0.2072, 0.3465], ["Cl", "2i", 0.484, 0.5244, 0.218]], "relaxed_in": "r²SCAN+U+rVV10 (U = 2.7 eV on Mo)", "starting_structure": "a calculated one from the Materials Project"}, "ground_state": {"method": "r²SCAN+U+rVV10", "program": "dft", "energy_above_hull_meV_per_atom": 287, "magnetic_order": "none"}, "notes_on_the_results": {"notes": ["The second strongest line, at 331 cm⁻¹, is 85% as strong as the strongest, so a small error could make them change places.", "The Born charges, as means over directions and each element's atoms, are 1.42 for Na, 1.47 for Mo and −0.79 for Cl. A line's dipole needn't follow from the mean Born charges, since their principal values run from 0.92 to 2.41 for Mo and from −3.17 to −0.07 for Cl.", "The remaining notes are on the crystal's structure and ground state.", "The lowest calculated mixture of competing phases rests on the fitted energy of Mo, with which that metal's compounds are usually off by 0.1 eV for each of its atoms, and seldom by over 0.3. Alloys and other metal-rich compounds of Mo are left out in r²SCAN+U+rVV10, and one of them might lower the mixture."]}, "run_times": {"this_property": ["r²SCAN+U+rVV10 finite-difference Γ-point phonons with their ground state (40 atoms, 18 k-points): 38 min on 16 vCPUs (Intel Xeon).", "r²SCAN+U DFPT permittivity and Born charges with their ground state (40 atoms, 18 k-points, further k-points of its own for the field's response): 5.3 min on 16 vCPUs (Intel Xeon).", "Together these used 12 vCPU-hours."]}}